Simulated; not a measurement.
{"formula": "SrHfN2", "space_group": "P4/nmm", "property": "electronic permittivity and Born charges", "method": {"name": "HSE06 perturbation theory, with the ions held, on the structure from r²SCAN", "program": "dft", "known_error": "In our tests of HSE06 on 19 crystals without moments, the electronic permittivity was typically 2% from the measured one, and at worst 35% too low."}, "notes": ["The indices and the reflectance, at normal incidence, hold well below the gap and above the vibrations, and the polarisability is by Clausius and Mossotti's relation. A single permittivity is a mean over directions, and the single index and the reflectance follow from the mean electronic permittivity. The principal indices are listed lowest first, and the birefringence is their spread.", "Tensors have x along a and y in the plane of a and b, and a Born tensor is that of the atom at its site's listed position, with a row for each direction of the field. An element's sites are numbered in the structure's order.", "The structure's stability wasn't tested in HSE06.", "The values leave out spin–orbit coupling.", "The remaining notes are on the crystal's structure and ground state.", "The gap in r²SCAN is typically 20 to 30% too narrow, by our tests."], "values": {"electronic_permittivity": 5.59, "refractive_index": 2.36, "principal_refractive_indices": [2.35, 2.35, 2.392], "birefringence": 0.042, "reflectance_below_the_gap": 0.164, "electronic_polarisability_Å3_per_formula_unit": 9.62, "electronic_permittivity_tensor": [[5.52, 0, 0], [0, 5.52, 0], [0, 0, 5.72]], "born_charges_e": [{"site": "Sr", "mean": 2.49, "tensor": [[2.3, 0, 0], [0, 2.3, 0], [0, 0, 2.87]]}, {"site": "Hf", "mean": 3.98, "tensor": [[4.34, 0, 0], [0, 4.34, 0], [0, 0, 3.27]]}, {"site": "N1", "mean": -3.48, "tensor": [[-4.37, 0, 0], [0, -4.37, 0], [0, 0, -1.7]]}, {"site": "N2", "mean": -2.99, "tensor": [[-2.27, 0, 0], [0, -2.27, 0], [0, 0, -4.43]]}]}, "structure": {"origin_choice": 2, "cell": {"a": 4.027, "c": 8.218}, "sites": [["Sr", "2c", 0.25, 0.25, 0.3574], ["Hf", "2c", 0.25, 0.25, 0.9072], ["N", "2a", 0.75, 0.25, 0], ["N", "2c", 0.25, 0.25, 0.6651]], "relaxed_in": "r²SCAN", "starting_structure": "a calculated one from the Open Quantum Materials Database"}, "ground_state": {"method": "r²SCAN", "program": "dft", "energy_above_hull_meV_per_atom": 0, "magnetic_order": "none"}, "run_times": {"this_property": ["HSE06 single point (8 atoms, 36 k-points): 5 s on 16 vCPUs (AMD EPYC).", "HSE06 DFPT permittivity and Born charges with their ground state (8 atoms, 36 k-points, 144-point k-mesh for the field's response in a reduced basis, 600-point k-mesh for the sum of the electric susceptibility, 18-point k-mesh for the exact exchange in that response): 12 min on 32 vCPUs (Intel Xeon).", "Together these used 6.5 vCPU-hours."]}}